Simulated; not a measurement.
{"formula": "MgCdGa4S8", "space_group": "P-4", "property": "electric field gradients and quadrupole couplings", "method": {"name": "r²SCAN", "program": "dft", "known_error": "In our tests on 74 crystals, 83 quadrupole couplings of various elements lay typically 10% from the measured ones, and within 25% four times in five, though small ones can be far off."}, "notes": ["The gradients are for atoms at rest. Vzz is the tensor's principal value of largest size. A coupling is the size of eQVzz/h, for the isotope's tabulated quadrupole moment Q (Stone, IAEA, INDC(NDS)-0833, 2021). A site's number counts its element's sites in the structure's order.", "The remaining notes are on the crystal's structure and ground state.", "The gap in r²SCAN is typically 20 to 30% too narrow, by our tests."], "caution": "Some of these results are doubtful; see the notes after them.", "values": {"sites": {"Mg": {"Vzz_1e21_V_per_m2": 0.84, "asymmetry": 0.0, "isotope": "25Mg", "quadrupole_coupling_size_MHz": 4.02, "highest_NQR_line_MHz": 1.21}, "Cd": {"Vzz_1e21_V_per_m2": 3.89, "asymmetry": 0.0}, "Ga1": {"Vzz_1e21_V_per_m2": -0.87, "asymmetry": 0.0, "Vzz_axis": "along c", "isotope": "69Ga", "quadrupole_coupling_size_MHz": 3.62, "highest_NQR_line_MHz": 1.81}, "Ga2": {"Vzz_1e21_V_per_m2": 0.4, "asymmetry": 0.0, "Vzz_axis": "along c", "isotope": "69Ga", "quadrupole_coupling_size_MHz": 1.65, "highest_NQR_line_MHz": 0.823}, "Ga3": {"Vzz_1e21_V_per_m2": 0.75, "asymmetry": 0.97, "Vzz_axis": "along c", "isotope": "69Ga", "quadrupole_coupling_size_MHz": 3.09, "highest_NQR_line_MHz": 1.77}, "S1": {"Vzz_1e21_V_per_m2": -9.02, "asymmetry": 0.7, "isotope": "33S", "quadrupole_coupling_size_MHz": 15.1, "highest_NQR_line_MHz": 8.16}, "S2": {"Vzz_1e21_V_per_m2": -10.1, "asymmetry": 0.78, "isotope": "33S", "quadrupole_coupling_size_MHz": 16.9, "highest_NQR_line_MHz": 9.26}}}, "structure": {"cell": {"a": 5.563, "c": 10.202}, "sites": [["Mg", "1a", 0, 0, 0], ["Cd", "1d", 0.5, 0.5, 0.5], ["Ga", "1b", 0, 0, 0.5], ["Ga", "1c", 0.5, 0.5, 0], ["Ga", "2g", 0, 0.5, 0.2482], ["S", "4h", 0.2288, 0.2326, 0.3635], ["S", "4h", 0.2603, 0.7323, 0.1307]], "relaxed_in": "r²SCAN", "starting_structure": "a calculated one, made by putting other elements into a structure from the Materials Project or the Crystallography Open Database and relaxing it with the learned potential PET-OMat"}, "ground_state": {"method": "r²SCAN", "program": "dft", "energy_above_hull_meV_per_atom": 4, "magnetic_order": "none"}, "notes_on_the_results": {"notes": ["By Löwdin's projections, Ga1's p orbital along the axis of Vzz holds 0.55 electrons, and the two across it 0.56 each on average; Ga2's p orbital along the axis of Vzz holds 0.54 electrons, and the two across it 0.57 each on average; Ga3's p orbital along the axis of Vzz holds 0.58 electrons, and the two across it 0.57 each on average. These counts move charge from anions to cations, so they compare only between sites with like neighbours, and to about 0.03 electron. In our tests an imbalance of under 0.2 electron followed the gradient poorly.", "Where the asymmetry is near 1, Vzz's sign and axis say little."]}, "run_times": {"this_property": ["r²SCAN single point with electric field gradients (14 atoms, 128 k-points): 34 s on 4 vCPUs (Intel Xeon).", "r²SCAN single point (14 atoms, 128 k-points): 50 s on 4 vCPUs (Intel Xeon).", "Together these used 5.6 vCPU-minutes."]}}